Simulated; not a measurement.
{"formula": "ScIrSi", "space_group": "P-62m", "property": "plasma frequency and Fermi velocity", "method": {"name": "r²SCAN", "program": "The DFT code and BoltzTraP2 26.3.1", "known_error": "In our tests on 28 metals, its plasma frequencies missed the measured ones by 13% in the median and were mostly too high, most of all in the magnets Fe and FeSn, at 1.7 and 2.6 times the measured."}, "notes": ["BoltzTraP2 interpolated the bands from 312 irreducible k-points. The sums over the Fermi surface are at 300 K, without spin–orbit coupling. The plasma frequency is Drude's, unscreened. All electrons are taken to have one mean free path λ, which isn't calculated. Correlations that make electrons heavier are left out."], "caution": "Some of these results are doubtful; see the notes after them.", "structure": {"cell": {"a": 6.538, "c": 3.805}, "sites": [["Sc", "3f", 0.4191, 0, 0], ["Ir", "3g", 0.753, 0, 0.5], ["Si", "1a", 0, 0, 0], ["Si", "2d", "1/3", "2/3", 0.5]], "relaxed_in": "r²SCAN", "starting_structure": "a calculated one from the Open Quantum Materials Database"}, "values": {"plasma_frequency_eV": 4.35, "rms_fermi_velocity_1e5_m_per_s": 6.67, "resistivity_times_mean_free_path_1e-16_ohm_m2": 18.0, "lowest_plasma_frequency_eV": 1.97, "highest_plasma_frequency_eV": 7.01, "resistivity_times_mean_free_path_along_best_axis_1e-16_ohm_m2": 7.42, "resistivity_times_mean_free_path_along_worst_axis_1e-16_ohm_m2": 63.4}, "ground_state": {"method": "r²SCAN", "program": "dft", "energy_above_hull_meV_per_atom": 50, "magnetic_order": "none"}, "notes_on_the_results": {"notes": ["The plasma frequency is 1.97 eV in the ab plane and 7.01 along c, with a root mean square of 4.35. On their own k-mesh, these sums have 0.26 states per eV and atom at the Fermi level.", "The resistivity times λ is 63.4 × 10⁻¹⁶ Ω m² in the ab plane and 7.42 along c, with a harmonic mean of 18.0.", "Its free electrons move almost only along one direction. Such a metal often opens a gap by a Peierls distortion, which needs a larger cell or less symmetry than the relaxation allows.", "The remaining notes are on the crystal's structure and ground state.", "The crystal lies 50 meV per atom above another structure of this formula, one from the Materials Project in space group Pnma."]}, "run_times": {"this_property": ["r²SCAN single point with band energies, 2 runs (9 atoms, 360 k-points): 23 s (bands at 56 k-points) and 25 s (bands at 126 k-points) on 4 vCPUs (Intel Xeon).", "r²SCAN single point with band energies, 3 runs (9 atoms, 360 k-points): from 11 s to 34 s (both of those: bands at 320 k-points) on 16 vCPUs, summing to 57 s.", "BoltzTraP2, band interpolation and Boltzmann transport, 3 runs (9 atoms, 5 bands): from 3 s (312 irreducible k-points) to 4 s (126 irreducible k-points) on 4 vCPUs (AMD EPYC), summing to 11 s.", "Together these used 19 vCPU-minutes."]}}